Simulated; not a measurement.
{"formula": "Ni2GeSi", "space_group": "Pmn2_1", "property": "electron–phonon coupling and superconductivity", "method": {"name": "Harmonic phonons and their coupling to the electrons by linear response in r²SCAN, without spin–orbit coupling, and then the isotropic Eliashberg equations, with an assumed μ* of 0.13, the conventional value (arXiv:cond-mat/9604124), which we take at the phonons' root mean square energy", "program": "dft", "known_error": "In our tests on 39 superconductors it gave 0.3 to 5.5 times the measured transition temperature, and typically 1.3 times, on 20 its λ was typically 1.5 times the value inferred from experiment, and a few metals that hardly superconduct, or don't, got transitions of up to 12 K."}, "notes": ["The mesh of phonons stands for a supercell 11 Å wide. The electrons' smearing of 0.4 eV, with which the phonons were calculated, can hide a weak charge-density wave. For the sums over the Fermi surface, the phonons and their coupling were interpolated onto a much denser mesh.", "A transition temperature of zero means that none was found down to 0.1 K."], "caution": "Some of these results are doubtful; see the notes after them.", "values": {"electron_phonon_coupling_lambda": 0.24, "lambda_by_the_element_that_moves": {"Ni": 0.13, "Ge": 0.07, "Si": 0.04}, "three_lowest_branches_share_of_lambda_percent": 28, "most_strongly_coupled_share_of_the_zone_that_gives_half_of_lambda_percent": 41, "superconducting_temperature_K": 0.0, "superconducting_temperature_at_other_mu_star_K": {"0.10": 0, "0.16": 0}, "superconducting_temperature_anisotropic_K": 0.0, "sommerfeld_coefficient_with_phonon_enhancement_mJ_per_K2_per_mol_of_formula_units": 3.1, "states_of_both_spins_at_fermi_level_per_eV_per_atom": 0.26, "plasma_energy_eV": 5.3, "root_mean_square_fermi_speed_1e6_m_per_s": 0.72, "coupling_weighted_logarithmic_mean_phonon_energy_meV": 20, "coupling_weighted_root_mean_square_phonon_energy_meV": 24, "lambda_times_mean_square_phonon_energy_meV2": 140, "phonon_energy_below_which_half_of_lambda_lies_meV": 20, "highest_phonon_energy_meV": 49}, "structure": {"cell": {"a": 3.365, "b": 5.26, "c": 5.691}, "sites": [["Ni", "2a", 0, 0.2319, 0], ["Ni", "2a", 0, 0.7556, 0.1206], ["Ge", "2a", 0, 0.5643, 0.7282], ["Si", "2a", 0, 0.0655, 0.3945]], "relaxed_in": "r²SCAN", "starting_structure": "a calculated one from the Open Quantum Materials Database"}, "ground_state": {"method": "r²SCAN", "program": "dft", "energy_above_hull_meV_per_atom": 36, "magnetic_order": "none"}, "notes_on_the_results": {"notes": ["With an eighth of the points on the mesh for the Fermi surface, λ comes out within 1%. The full mesh's density of states is within 3% of the converged one. The phonons' own mesh wasn't refined. At q = (0, 0, 0.5), q = (0, 0.5, 0), q = (0, 0.5, 0.5), q = (0.5, 0, 0), q = (0.5, 0.5, 0) and q = (0.5, 0.5, 0.5) in the reciprocal axes of the cell that is given, where a distortion would double the primitive cell, the phonons are merely interpolated, so an instability there could be missed."]}, "run_times": {"this_property": ["r²SCAN single point, 2 runs (8 atoms): 7 s (90 k-points) and 18 s (840 k-points) on 4 vCPUs (AMD EPYC).", "r²SCAN relaxation, 2 runs (8 atoms): 11 s (400 k-points, 7 steps) and 13 s (840 k-points, 5 steps) on 16 vCPUs (AMD EPYC).", "r²SCAN DFPT electron–phonon coupling with its ground state, Boltzmann resistivity and Eliashberg equations (8 atoms, 486 k-points, 18-point q-mesh, 9,216-point fine k- and q-mesh): 38 min on 60 vCPUs (Intel Xeon).", "Together these used 38 vCPU-hours."]}}